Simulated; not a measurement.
{"formula": "LiCr2(PO4)3", "space_group": "Cc", "property": "Bader charges", "method": {"name": "r²SCAN+U (U = 1 eV on Cr), with Bader's analysis of the density", "program": "our DFT code", "known_error": "In our tests on over 100 crystals, our DFT code's and VASP's mean charges of an element differed by 0.01 e in the median, and by about 0.3 e at most, in perchlorates, where our DFT code's match a calculation with all the electrons."}, "notes": ["Sites are numbered by element in the order of the structure's list, and are given only where an element's atoms differ by 0.05 e or more.", "A Bader charge is not an oxidation state: in a salt it's usually smaller, and in an alloy it also counts how the atoms share the space.", "Our own script averages the atoms' charges, and gives any maximum of the density on a bond between two like atoms of a non-metal or metalloid to those atoms.", "The remaining notes are on the crystal's structure and ground state.", "r²SCAN+U can choose the wrong magnetic order, or give one to a crystal that really has none."], "structure": {"cell": {"a": 14.564, "b": 8.421, "c": 8.364, "beta": 125.46}, "sites": [["Li", "4a", -0.0057, 0.2392, 0.0026], ["Cr", "4a", 0.1277, 0.2502, 0.4211], ["Cr", "4a", 0.3492, 0.2503, 0.0846], ["P", "4a", 0.0947, 0.3949, 0.7543], ["P", "4a", 0.2377, 0.0385, 0.2487], ["P", "4a", 0.3841, 0.3942, 0.7555], ["O", "4a", 0.0036, 0.3205, 0.7686], ["O", "4a", 0.0816, 0.4231, 0.2447], ["O", "4a", 0.0833, 0.3473, 0.5688], ["O", "4a", 0.1483, 0.1452, 0.2346], ["O", "4a", 0.1739, 0.0609, 0.56], ["O", "4a", 0.2075, 0.3441, 0.9398], ["O", "4a", 0.2733, 0.3383, 0.5714], ["O", "4a", 0.3039, 0.0614, 0.9327], ["O", "4a", 0.3256, 0.1479, 0.2566], ["O", "4a", 0.3965, 0.3476, 0.9445], ["O", "4a", 0.3996, 0.4254, 0.2696], ["O", "4a", 0.4763, 0.3196, 0.7431]], "relaxed_in": "r²SCAN+U (U = 1 eV on Cr)", "starting_structure": "a calculated one from the Materials Project"}, "values": {"mean_charges_e": {"Li": 0.93, "Cr": 2.21, "P": 3.91, "O": -1.42}, "charges_of_unlike_sites_e": {"O1": -1.44, "O2": -1.41, "O3": -1.44, "O4": -1.45, "O5": -1.39, "O6": -1.41, "O7": -1.43, "O8": -1.45, "O9": -1.39, "O10": -1.39, "O11": -1.45, "O12": -1.42}, "mean_basin_volumes_Å3": {"Li": 3.5, "Cr": 6.7, "P": 2.8, "O": 15.2}}, "ground_state": {"method": "r²SCAN+U", "program": "our DFT code", "energy_above_hull_meV_per_atom": 41, "magnetic_order": "ferromagnetic"}, "notes_on_the_results": {"notes": ["The remaining notes are on the crystal's structure and ground state.", "In our tests on oxides of tetravalent or pentavalent Cr, so narrow a gap in r²SCAN with a U was typically a quarter of HSE06's. So it may be several times too narrow, though the only one that we could set against measurement was too wide."]}, "run_times": {"this_property": ["Our DFT code, r²SCAN+U single point with Bader charges (36 atoms, 128 k-points, spin-polarised): 3.3 min on 16 vCPUs (Intel Xeon)."]}}